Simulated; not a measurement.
{"formula": "Lu3RuO7", "space_group": "Amm2", "property": "band gap", "method": {"name": "HSE06, without phonons or spin–orbit coupling", "program": "dft", "known_error": "In our one test on a magnet of a 4d or 5d metal HSE06's gap was about 2 eV wider than the measured one, and in 44 magnetic insulators of 3d metals it missed by 0.7 eV on average."}, "notes": ["Whether the gap is direct is judged in the zone of the magnetic cell, which is twice as large as the crystal's primitive cell and folds its bands.", "The remaining notes are on the crystal's structure and ground state.", "r²SCAN can choose the wrong magnetic order, or give one to a crystal that really has none."], "caution": "The crystal's structure or ground state is in some doubt; see the notes after the results.", "values": {"band_gap_eV": 2.44, "gap_type": "direct", "least_direct_gap_eV": 2.44}, "structure": {"cell": {"a": 7.199, "b": 10.224, "c": 7.316}, "sites": [["Lu", "4c", 0.2469, 0, 0], ["Lu", "4d", 0, 0.2225, 0.3291], ["Lu", "4e", 0.5, 0.2314, 0.752], ["Ru", "4c", 0.2514, 0, 0.5438], ["O", "2a", 0, 0, 0.4568], ["O", "2b", 0.5, 0, 0.6416], ["O", "4d", 0, 0.1356, 0.0605], ["O", "4e", 0.5, 0.1334, 0.0199], ["O", "8f", 0.2132, 0.1288, 0.7417], ["O", "8f", 0.2904, 0.1333, 0.3675]], "relaxed_in": "r²SCAN", "starting_structure": "a guess, made by putting other elements into another crystal's structure, and relaxing or resizing it with learned potentials"}, "ground_state": {"method": "r²SCAN", "program": "dft", "energy_above_hull_meV_per_atom": 0, "band_gap_eV": 1.18, "magnetic_order": "antiferromagnetic"}, "notes_on_the_results": {"notes": ["The remaining notes are on the crystal's structure and ground state.", "The crystal's relaxation began in space group Cmcm with 22 atoms in the primitive cell, and didn't keep that symmetry.", "The ground state leaves out spin–orbit coupling, which is strong on Ru, and can change or remove the moments, and with them the order and any gap."]}, "run_times": {"this_property": ["HSE06 single point with band energies (44 atoms, 18 k-points, bands at 4 k-points, spin-polarised): 4.0 min on 32 vCPUs (AMD EPYC)."]}}